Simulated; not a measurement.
{"formula": "YbMnO3", "space_group": "P6_3cm", "property": "relaxed structure and formation energy", "method": {"name": "r²SCAN+U (U = 1.7 eV on Mn)", "program": "our DFT code", "known_error": "On oxides and halides with a U in our tests, it missed measured formation enthalpies by 0.03 eV per atom and volumes by 1% on average."}, "notes": ["A learned potential took the relaxation's first steps, and DFT finished it. No distortion of lower symmetry was looked for, except any that an order of spins or orbitals brings, so the crystal may be unstable against one.", "The values with spin–orbit coupling rest on a further run, with no atom moved and the spins started along c. All the others leave it out. In our tests on six compounds, our DFT code and VASP differed by 0.01 eV per atom on average in the coupling's effect on the formation energy.", "The hull is built from a list of measured and predicted phases of these elements, in the same method. Most of those were relaxed by a learned potential and then loosely by DFT, which in a few left the potential's cell as it was.", "The energies of the metals with a U, and of O₂, F₂ and Cl₂, each have a shift that is fitted to measured formation enthalpies.", "A label such as Yb1 counts that element's sites, in the structure's order.", "The formation energy is relative to fcc Yb, Mn's fitted energy and O₂'s fitted energy.", "r²SCAN binds trivalent Yb too weakly, by about 0.6 eV for each Yb atom beyond its usual error, and divalent YbCl₂ by 0.4, in our tests against measurement. It also puts Yb's filled 4f levels too high, which narrows the gap of a compound of divalent Yb or closes it.", "Beside the open 4f shell of trivalent Ce, Eu or Yb, the gap in r²SCAN+U usually opens at the 4f levels, and was 4 to 8 times too narrow in our tests on five oxides.", "With spin–orbit coupling a gap in r²SCAN+U is usually too narrow, so it needn't be nearer the real one than the gap without.", "r²SCAN+U can choose the wrong magnetic order, or give one to a crystal that really has none."], "caution": "Some of these results are doubtful; see the notes after them.", "structure": {"cell": {"a": 6.062, "c": 11.353}, "sites": [["Yb", "2a", 0, 0, 0], ["Yb", "4b", "1/3", "2/3", 0.0423], ["Mn", "6c", 0.3336, 0, 0.2744], ["O", "2a", 0, 0, 0.2989], ["O", "4b", "1/3", "2/3", 0.2543], ["O", "6c", 0.3066, 0, 0.1097], ["O", "6c", 0.3596, 0, 0.439]], "relaxed_in": "r²SCAN+U (U = 1.7 eV on Mn)", "before_relaxation": {"source": "a measured one from the Crystallography Open Database", "space_group": "P6_3cm", "cell": {"a": 6.058, "c": 11.356}, "sites": [["Yb", "2a", 0, 0, 0], ["Yb", "4b", "1/3", "2/3", 0.0427], ["Mn", "6c", 0.3333, 0, 0.2753], ["O", "2a", 0, 0, 0.3002], ["O", "4b", "1/3", "2/3", 0.2542], ["O", "6c", 0.303, 0, 0.1117], ["O", "6c", 0.361, 0, 0.4392]]}}, "values": {"formation_energy_eV_per_atom": -2.845, "energy_above_hull_meV_per_atom": 0, "band_gap_eV": 0.78, "gap_is_direct": false, "least_direct_gap_eV": 0.84, "density_g_per_cm3": 7.61, "volume_Å3_per_atom": 12.04, "magnetic_order": "ferrimagnetic", "kind_of_order_is_decided_in_this_method": false, "net_moment_μB_per_formula_unit": 2.33, "formation_energy_with_spin_orbit_eV_per_atom": -2.869, "band_gap_with_spin_orbit_eV": 0.53, "dimensions_of_bonding": 3, "is_polar": true, "nearest_neighbours_Å": {"Mn–O": 1.88, "Yb–O": 2.24}, "neighbours": {"Yb1 and Yb2": "7 O at 2.24 to 2.41 Å", "Mn": "5 O (2 at 1.88, 2 at 2.03 and 1 at 2.04 Å) [MnO₅ trigonal bipyramid]", "O1 and O2": "3 Mn at 2.03 to 2.04 Å and 1 Yb at 2.28 to 2.41 Å", "O3 and O4": "1 Mn at 1.88 Å and 3 Yb at 2.24 to 2.29 Å"}, "shortest_distances_of_other_pairs_Å": {"Yb–Mn": 3.26, "Mn–Mn": 3.5, "Yb–Yb": 3.5}, "lowest_mixture_of_other_formulas": [{"formula": "Yb2O3", "space_group": "Ia-3", "share_of_atoms": 0.4, "formation_energy_eV_per_atom": -3.558, "structure_is_from": "the Materials Project"}, {"formula": "YbMn2O5", "space_group": "Pbam", "share_of_atoms": 0.32, "formation_energy_eV_per_atom": -2.517, "structure_is_from": "the Materials Project"}, {"formula": "Mn3O4", "space_group": "I4_1/amd", "share_of_atoms": 0.28, "formation_energy_eV_per_atom": -2.061}], "energy_above_that_mixture_meV_per_atom": -39}, "measured": ["Measured at 293 K: a = 6.058 Å and c = 11.356 Å (Acta Crystallographica E, 2001; COD 2200581). The relaxed volume is 0.1% larger. In the measured cell, the relaxed fractional coordinates put every atom within 0.03 Å of its measured place.", "The measured magnetic order of its Mn atoms is antiferromagnetic, with the Yb at the 2a site probably ferromagnetic, down to 1.5 K, by neutron diffraction, on a powder (Fabrèges et al., arXiv:0809.5013, 2008).", "The measured ordered moment of its Mn atoms is 3.23 μB, at 1.5 K, by neutron diffraction, on a powder (Fabrèges et al., arXiv:0809.5013, 2008).", "The measured ordered moment of its Yb atoms is 1.77 μB, on the 4b site, the larger of two, at 1.5 K, by neutron diffraction, on a powder (Fabrèges et al., arXiv:0809.5013, 2008). In Yb the orbital moment adds to the spin and is the larger, so the measured moment can't be compared with a calculated spin, and any nearness of the two is chance.", "The measured Néel temperature of its Mn atoms is about 85 K, by neutron diffraction, on a powder (Fabrèges et al., arXiv:0809.5013, 2008).", "The measured hyperfine field of its Yb atoms is 180 T, on the 4b site, the larger of two, at 1.35 K, by Mössbauer spectroscopy, on a polycrystal (Fabrèges et al., arXiv:0809.5013, 2008).", "A real order can be non-collinear, or repeat over a longer distance than any of the few arrangements that are calculated.", "An ordered moment that is measured by neutrons includes the orbital part, and in an antiferromagnet is lowered by zero-point fluctuations of the spins, while a calculated one is the spin within a sphere.", "Measured: optical gap 1.35 eV (powder, absorption edge).", "Measured: volume 12.03 Å³/atom (293 K, diffraction)."], "notes_on_the_results": {"notes": ["Through its 7 O, each Yb shares edges with 6 Yb and 3 Mn, and corners with 3 Mn. Through its 5 O, Mn shares edges with 3 Yb, and corners with 3 Yb and 6 Mn (Mn–O–Mn 118 to 119°).", "Another structure of this formula, a measured one (COD 4002392) in space group Pnma, lies 26 meV per atom above the crystal.", "The relaxed crystal is itself among the listed phases, one from the Materials Project, and the Materials Project or the COD lists a sample in its space group.", "The magnetic order is undecided, since the lowest states are too close to rank with confidence.", "Occupations of the d shells' natural orbitals, out of 1 for each spin, with U = 1.7 eV on Mn: Mn, majority 1.00 × 2, 0.99 × 2, 0.46 and minority 0.26, 0.10 × 2, 0.09 × 2.", "The electrons with a U may settle in several states, and this is the lowest that a search found in this cell.", "The band gap runs from the top of the valence bands at Γ in the majority spin to the bottom of the conduction bands at M in the other. The least direct gap within one spin lies at a point near k = (0.02, 0.02, 0.2). Here k is in the reciprocal axes of the conventional cell.", "Its band edges weren't searched for again with spin–orbit coupling, so its gap with that may be too wide."]}, "run_times": {"relaxation_and_ground_state": ["The learned potential PET-OMat, first guess at the structure, which DFT may not use (30 atoms): 13 s on 4 vCPUs (AMD EPYC).", "Our DFT code, r²SCAN+U single point, 4 runs (30 atoms, spin-polarised): from 4.8 min (18 k-points, light settings) to 6.5 min (32 k-points) on 4 vCPUs (Intel Xeon), summing to 23 min.", "Our DFT code, r²SCAN+U single point, 29 runs (spin-polarised): from 49 s (30 atoms, 75 k-points, light settings) to 24 min (30 atoms, 108 k-points) on 16 vCPUs, summing to 2.5 h.", "Our DFT code, r²SCAN+U search for the lowest filling of the orbitals, 2 runs (30 atoms, spin-polarised, light settings): 4.7 min (12 k-points) and 12 min (18 k-points) on 4 vCPUs (Intel Xeon).", "Our DFT code, r²SCAN+U relaxation, 4 runs (30 atoms, spin-polarised): from 7.9 min (144 k-points, 6 steps) to 14 min (75 k-points, 5 steps) on 16 vCPUs, summing to 45 min.", "Our DFT code, r²SCAN+U single point with band energies, 3 runs (30 atoms, spin-polarised): from 81 s (32 k-points, bands at 15 k-points) to 5.4 min (108 k-points, bands at 106 k-points) on 16 vCPUs (AMD EPYC), summing to 9.9 min.", "Our DFT code, r²SCAN+U+SOC single point with band energies (30 atoms, 32 k-points, bands at 15 k-points): 18 min on 16 vCPUs (AMD EPYC).", "Together these used 61 vCPU-hours."]}}